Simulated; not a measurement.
{"property": "capture of carriers at a defect's level", "host": "bixbyite Y₂O₃", "formula": "Y2O3", "space_group": "Ia-3", "defect": "Co on a site of Y", "symbol": "Co_Y", "level": "(0/-1)", "lies_on": "site 1 of Y's 2 kinds (6 O at a mean 2.28 Å in the crystal)", "series": ["Capture at the levels of Co_Y in bixbyite Y₂O₃", "Capture at the (0/-1) level of Co_Y in bixbyite Y₂O₃, alone and with a neighbouring defect", "Capture at the (0/-1) level of defects on a site of Y in bixbyite Y₂O₃", "Capture at the (0/-1) level of Co on a cation's site, in several hosts"], "method": "Every value is calculated by DFT, and not measured, in our plane-wave PAW DFT code. Each is under its method's name: the screened hybrid HSE06; DD-r²SCAN, which is r²SCAN with a share of 1/ε∞ = 0.267 of unscreened exact exchange; the middle-range hybrid HISS; or plain r²SCAN, whose gap is too narrow. The cell has 160 sites, on r²SCAN's lattice, with one mean-value k-point and smooth cutoffs centred on 510 eV (HSE06 and HISS) and 540 eV (DD-r²SCAN and r²SCAN). Each charge's start came from a search of many sites, shapes and spins in r²SCAN and HSE06. HSE06 relaxed those starts. To find two states that a downhill path joins, one charge's structure is then given the other charge and relaxed. Each method relaxed both states at those spins, and followed each along the line through the minima, with closed shells kept unpolarised. Lower electronic states were searched for at both minima's structures, and not at the other points. The points take a looser SCF tolerance than the default, which moved a test's energy by under 0.2 meV. Where the carrier leaves its orbital on the defect, the difference of the two curves is extended as a straight line. Levels have Kumagai and Oba's correction (Phys. Rev. B 89, 195205), and count from that method's own band edges. The ions beyond the cell are added, as a second vibration that a point charge displaces, to the relaxation energies, Huang–Rhys factors, light, barriers and cross-sections. Cross-sections follow Alkauskas, Yan and Van de Walle (Phys. Rev. B 90, 075202), on each method's anharmonic curves. All take HSE06's electron–phonon coupling with the bands within 26 meV of the edge, uncorrected for the cell's charge, and a point charge's Sommerfeld factor at HSE06's harmonic mean mass. That analysis is by our own code. There is no spin–orbit coupling, dispersion term, vibrational entropy or narrowing of the gap by vibrations.", "lab_check": {"result": "This kind missed most of the marks that were set before it was compared with measurements. Only its levels passed. The figures are HSE06's, mostly for Si, Ge and GaN, and no gate oxide or silicon nitride was checked.", "levels": "Passed in HSE06 and DD-r²SCAN, and missed in the other two. 55 of 57 were found, and missed by 0.13 eV on average (10% of the gap), and by up to 0.67. DD-r²SCAN's missed by 0.13, HISS's by 0.18 and r²SCAN's by 0.28. Differences within a host missed by 0.14 eV, which is 90% of their mean size, though those over 0.2 eV had the right sign in 93% of pairs. The only three in oxides (Ga₂O₃ and ZnO) were all about 0.4 eV too shallow (34 to 71% of their depth). HSE06's gaps of GaN and AlN are 8% too narrow, and the other hybrids' 5 to 16% too wide. Oxides' gaps may be further off.", "relaxation_energies": "Missed. 20 were too large by 0.17 eV on average (53% of the measured mean), as an offset and not a factor, and the other hybrids' were larger still. In GaN about 0.07 eV of that comes from how the measured ones are defined. Changes within a host were good to 28%, and those over 0.1 eV had the right sign in 96% of pairs. Ten phonon energies were 37% too low, largely as they leave out the ions beyond the cell.", "light": "Missed. All 16 energies were too low, by 0.45 eV on average (17%; DD-r²SCAN's missed by 12% and HISS's by 11%) and by up to 1.3 in ZnO, though changes over 0.2 eV within a host all had the right sign. Ten widths in GaN were within 11% on average, but their order was unreliable.", "cross_sections": "Missed badly. 30 of 44 got a value. The 16 that release under three times their relaxation energy were off by a median factor of 10, and by up to 10⁵. The other 14 were off by a median factor of about 6,000, and by up to 10¹⁰ or more, nearly all too low, as were all 7 at attractive centres.", "barriers": "Missed. The cross-sections' own had a value for only 11, which missed by 0.02 eV on average, or as much as their size. Of the 16 classical barriers on the curves, 8 were under 0.1 eV, and the rest were 0.12 to 2.3 eV. So a high barrier or a small cross-section here doesn't show that the real capture is slow."}, "known_error": "A random sample, of 69 levels of 25 defects, was repeated in HSE06 in a cell about twice as large, at one k-point. In gaps over 2 eV the levels moved by 0.3% of the gap on average, the relaxation energies by 1.5% of their mean and the barriers by 5% of theirs. In narrower gaps those were 1.3%, 7% and 27%, the last mostly in a few cases. Cross-sections typically moved under twofold, but at worst by over 10⁵ (in Ge). By the later, fuller set of those repeats, about one in nine distances between the minima, and one in seven Huang–Rhys factors, moved by 10% or more. Searching 26 crossings in all coordinates changed their barriers by about 20% of their mean, and lowered 5 by over 0.1 eV. In a small cell, VASP's HSE06 repeated 172 sums of the two relaxation energies to 0.3% of their mean in the wider gaps, and to 0.5% in the narrower. In one more it ended in another electronic state, and was 55% higher. A barrier that rests on an extended curve is rough. Searching 47 defects again, with three times the random moves, found a state that was over 0.1 eV lower at 5 of their 154 stable charges (3%), all in oxides.", "definitions": "Q is the mass-weighted distance along the straight line from the higher charge's minimum (x = 0) to the lower's (x = 1). A charge's relaxation energy is its energy at the other's structure above its own minimum. Its phonon energy is from the cell's curvature along Q about that minimum, and its Huang–Rhys factor counts the phonons in its relaxation. A barrier on the curves is the least classical energy at which the two states meet, with the carrier at its band's edge. Tunnelling or a crossing off the line can make a real activation energy far lower, and a repulsive centre's field adds to it. Marcus's is (released − λ)²/4λ, for the mean relaxation energy λ, where the two are within twofold. A capture is inverted if it releases more than the final charge's relaxation energy. Light's energies are vertical ones, between the level and that band's edge. They're given where they lie in the gap and both charges keep the carrier on the defect, and don't show that it glows. A width is at half height, for a Gaussian. It takes one vibration along the line for all those in the cell, and so is narrower than they would give wherever soft and stiff ones both take part. A cross-section is for direct capture by many phonons alone, into one final structure, and is the coefficient over √(3kT/m), with the density-of-states mass. It leaves out capture through excited or hydrogen-like states, other vibrations, Auger capture and light, so a real one can be far larger. The carrier is taken to be in its band, though many oxides trap holes by themselves. A host's atom between the sites, with an empty site beside it, has sometimes just swung aside by about 1 Å, with its bonds whole. A small v is a vacancy.", "notes_with_values_in_HSE06_unless_they_name_another_method": ["In this host HSE06 traps a hole with no defect, about 0.13 eV from its band's edge. So a defect binds one only by as much as its level is deeper than that.", "Some of these results are doubtful; see the notes after them."], "band_gap_eV": {"HSE06": 5.66, "DD-r²SCAN": 6.82, "HISS": 6.42, "r²SCAN": 4.67}, "level_above_valence_band_eV": {"HSE06": 2.07, "DD-r²SCAN": 2.68, "HISS": 2.32, "r²SCAN": 1.77}, "distance_between_the_minima_u½Å": {"HSE06": 1.93, "DD-r²SCAN": 1.97, "HISS": 1.93, "r²SCAN": 1.75}, "longest_move_of_an_atom_Å": {"HSE06": 0.25, "DD-r²SCAN": 0.25, "HISS": 0.24, "r²SCAN": 0.23}, "part_of_each_relaxation_energy_from_ions_beyond_the_cell_eV": 0.29, "states": [{"charge": 0, "net_spin_μB": 4, "structure_in_HSE06": "One Co lies on a 6-fold site of Y, with 6 O at 2.02 to 2.18 Å.", "relaxation_energy_eV": {"HSE06": 1.13, "DD-r²SCAN": 1.23, "HISS": 1.26, "r²SCAN": 0.95}, "phonon_energy_meV": {"HSE06": 48, "DD-r²SCAN": 50, "HISS": 51, "r²SCAN": 46}, "Huang_Rhys_factor": {"HSE06": 22.0, "DD-r²SCAN": 23.0, "HISS": 23.0, "r²SCAN": 18.0}}, {"charge": -1, "net_spin_μB": 3, "structure_in_HSE06": "One Co lies on a 6-fold site of Y, with 6 O at 2.26 Å.", "relaxation_energy_eV": {"HSE06": 1.21, "DD-r²SCAN": 1.3, "HISS": 1.32, "r²SCAN": 1.02}, "phonon_energy_meV": {"HSE06": 43, "DD-r²SCAN": 44, "HISS": 45, "r²SCAN": 43}, "Huang_Rhys_factor": {"HSE06": 25.0, "DD-r²SCAN": 27.0, "HISS": 27.0, "r²SCAN": 21.0}}], "electron_capture": {"reaction": "Co_Y(0) + e⁻ → Co_Y(-1)", "centre": "neutral", "energy_released_eV": {"HSE06": 3.59, "DD-r²SCAN": 4.14, "HISS": 4.1, "r²SCAN": 2.9}, "Marcus's_barrier_eV": {"HSE06": 1.25, "DD-r²SCAN": 1.63, "HISS": 1.53, "r²SCAN": 0.93}, "emitted_light_eV": {"HSE06": 2.38, "DD-r²SCAN": 2.84, "HISS": 2.78, "r²SCAN": 1.88}, "its_width_at_0_K_eV": {"HSE06": 0.6, "DD-r²SCAN": 0.63, "HISS": 0.64, "r²SCAN": 0.56}, "absorbed_light_that_frees_the_carrier_eV": {"HSE06": 4.72, "DD-r²SCAN": 5.37, "HISS": 5.36, "r²SCAN": 3.85}, "direct_multiphonon_cross_section_at_300_K_cm²": {"HSE06": "under 1e-24", "DD-r²SCAN": "under 1e-24", "HISS": "under 1e-24", "r²SCAN": 1.7e-24}, "in_HSE06": {"coupling_eV_per_u½Å": 0.0063, "coupling_taken_at": "Co_Y(0)", "Sommerfeld_factor_at_300_K": 1.0}}, "hole_capture": {"reaction": "Co_Y(-1) + h⁺ → Co_Y(0)", "centre": "attractive", "energy_released_eV": {"HSE06": 2.07, "DD-r²SCAN": 2.68, "HISS": 2.32, "r²SCAN": 1.77}, "barrier_rests_on_an_extended_curve_in": "HSE06, HISS and r²SCAN", "Marcus's_barrier_eV": {"HSE06": 0.17, "DD-r²SCAN": 0.39, "HISS": 0.2, "r²SCAN": 0.15}, "emitted_light_eV": {"HSE06": 0.94, "DD-r²SCAN": 1.44, "HISS": 1.06, "r²SCAN": 0.82}, "its_width_at_0_K_eV": {"DD-r²SCAN": 0.57}, "absorbed_light_that_frees_the_carrier_eV": {"HSE06": 3.28, "DD-r²SCAN": 3.98, "HISS": 3.64, "r²SCAN": 2.79}, "doubts_on_the_cross_section": "A value over 1.5e-14 cm² passes what s-wave scattering allows at 300 K, so it only shows that the capture is very fast.", "direct_multiphonon_cross_section_at_300_K_cm²": {"HSE06": 1.2e-14, "DD-r²SCAN": 1.9e-17, "HISS": 6.6e-15, "r²SCAN": 1.7e-14}, "its_range_among_the_hybrids_in_decades": 2.8, "in_HSE06": {"coupling_eV_per_u½Å": 0.05, "coupling_taken_at": "Co_Y(0)", "Sommerfeld_factor_at_300_K": 20.0, "coefficient_at_300_K_cm³_per_s": 8.2e-08, "cross_section_cm²": {"150 K": 9.4e-15, "450 K": 2e-14}, "its_activation_energy_near_300_K_eV": 0.03}}, "agreement_between_methods": {"the_level_lies": {"in the gap's lower half": "HSE06, DD-r²SCAN, HISS and r²SCAN"}, "the_lower_barrier_on_the_curves_is": {"the hole's": "HSE06, DD-r²SCAN, HISS and r²SCAN"}, "the_electron's_capture_is": {"inverted": "HSE06, DD-r²SCAN, HISS and r²SCAN"}, "the_hole's_capture_is": {"inverted": "HSE06, DD-r²SCAN, HISS and r²SCAN"}, "range_of_λ_among_the_hybrids_as_percent_of_its_mean": 10}, "atoms_in_HSE06": {"orbital_that_takes_the_carrier": "By Löwdin's projections at x = 0.5 and one k-point, which can make like atoms differ, it has 91% on Co1 (mostly d), and 0% on the half of the atoms that is furthest from the defect.", "bonds_and_near_distances_that_change_most_Å_from_0_to_-1": ["O2–Co1 2.020 → 2.261", "O1–Co1 2.020 → 2.259", "Y2–O2 2.340 → 2.232", "Y1–O1 2.340 → 2.232", "Y4–O2 2.325 → 2.222", "O1–Y3 2.326 → 2.222"], "columns": "atom | place at x = 0, in Å from the defect's middle | move to x = 1, in Å | moments at x = 0 and 1, in μB | Bader charges likewise", "nearest_atoms": ["Co1 | 0.00 0.00 0.00 | 0.00 0.00 0.00 | 3.20 2.75 | 1.78 1.40", "O1 | 1.32 -1.26 0.86 | 0.15 -0.11 0.16 | 0.16 0.03 | -1.40 -1.46", "O2 | -1.32 1.26 -0.86 | -0.15 0.11 -0.16 | 0.16 0.03 | -1.40 -1.46", "O3 | -0.95 -1.43 -1.33 | -0.06 -0.05 -0.04 | 0.10 0.03 | -1.43 -1.46", "O4 | 0.95 1.43 1.33 | 0.06 0.05 0.04 | 0.10 0.03 | -1.43 -1.46", "O5 | -1.35 -0.95 1.42 | -0.02 -0.07 0.06 | 0.09 0.03 | -1.43 -1.46", "O6 | 1.35 0.95 -1.42 | 0.02 0.06 -0.06 | 0.09 0.03 | -1.43 -1.46", "Y1 | 2.24 0.00 2.60 | 0.01 -0.01 0.00 | 0.01 0.00 | 2.23 2.23", "Y2 | -2.24 0.00 -2.60 | -0.01 0.01 0.00 | 0.01 0.00 | 2.23 2.23", "Y3 | 2.62 -2.97 -0.03 | 0.01 -0.01 0.03 | 0.01 0.00 | 2.23 2.23", "Y4 | -2.62 2.97 0.03 | -0.01 0.01 -0.03 | 0.01 0.00 | 2.23 2.23"]}, "curves_in_HSE06": {"columns": "x | Q in u½Å | the cell's energy in eV above its own minimum, of Co_Y(0) | of Co_Y(-1). Brackets mark a point that the curve leaves out, as one charge's electrons are changing their state there or before it, and a dash one that wasn't obtained.", "points": ["-1.37 | -2.64 | 2.641 | 6.226", "-1.05 | -2.03 | 1.434 | 4.457", "-0.73 | -1.40 | 0.630 | 3.004", "-0.39 | -0.74 | 0.164 | 1.844", "0.00 | 0.00 | 0.000 | 0.913", "0.25 | 0.48 | 0.060 | 0.499", "0.50 | 0.96 | 0.229 | 0.216", "0.75 | 1.44 | 0.492 | 0.053", "1.00 | 1.93 | (0.839) | 0.000", "1.41 | 2.71 | (1.563) | 0.130", "1.88 | 3.61 | – | 0.583", "2.38 | 4.58 | – | 1.380", "2.93 | 5.65 | – | 2.575"]}, "host_crystal": {"primitive_cell_Å": ["5.3045 5.3045 5.3045", "5.3045 -5.3045 -5.3045", "-5.3045 5.3045 -5.3045"], "supercell_matrix": [[-1, 1, 0], [0, -1, 1], [1, 2, 1]], "nearest_image_Å": 15, "means_over_directions_in_r²SCAN": {"optical_permittivity": 3.75, "static_permittivity": 12.8, "mean_longitudinal_optical_phonon_meV": 74}, "masses_of_one_band_and_valley_in_HSE06": {"electron": {"density_of_states": 0.52, "harmonic_mean": 0.52}, "hole": {"density_of_states": 2.9, "harmonic_mean": 2.5}}}, "notes_on_the_results": {"notes_with_values_in_HSE06_unless_they_name_another_method": ["In HSE06, HISS and r²SCAN the carrier changes its orbital on the defect between the minima. The curves keep to one orbital, so barriers beyond that change are less sure.", "In HSE06, DD-r²SCAN, HISS and r²SCAN a second electron changes its orbital between the two states, so a real capture probably passes through an excited state."]}, "run_times": ["HSE06 relaxation and search for lower electronic states in our DFT code, 3 runs (160 atoms): 63 to 96 s each on one H100.", "HSE06 in our DFT code: both charges' relaxations, the points of both curves, and the searches for lower electronic states (160 atoms): 494 s on one H100.", "HSE06 relaxation of the perfect supercell, and band edges in the primitive cell, in our DFT code (160 atoms): 20 s on one H200.", "HSE06 electron–phonon couplings with the band edges in our DFT code (160 atoms): 450 s on one H100.", "DD-r²SCAN in our DFT code: both charges' relaxations, the points of both curves, and the searches for lower electronic states (160 atoms): 675 s on one H100.", "DD-r²SCAN relaxation of the perfect supercell, and band edges in the primitive cell, in our DFT code (160 atoms): 20 s on one H200.", "HISS in our DFT code: both charges' relaxations, the points of both curves, and the searches for lower electronic states (160 atoms): 542 s on one H100.", "HISS relaxation of the perfect supercell, and band edges in the primitive cell, in our DFT code (160 atoms): 37 s on one H200.", "r²SCAN in our DFT code: both charges' relaxations, the points of both curves, and the searches for lower electronic states (160 atoms): 2,540 s on 32 vCPUs (Intel Xeon 6975P-C).", "r²SCAN relaxation of the perfect supercell, and band edges in the primitive cell, in our DFT code (160 atoms): 18 s on 32 vCPUs (AMD EPYC)."]}